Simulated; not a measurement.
{"material": "amorphous Zr₄₇Ti₃₁Hf₁₁Y₁₁ oxide", "nominal_atomic_percent": {"Hf": 3.74, "O": 66.04, "Ti": 10.53, "Y": 3.74, "Zr": 15.96}, "how_its_cells_were_made": "The learned potential PET-MAD-S 1.6 cooled 6 melts of about 100 atoms (starting temperature 3500 to 4200 K) at 77 to 240 K/ps, with its pressure corrected to DFT's, to 45% of their starting temperature, and then to 300 K in a few ps. VASP, in r²SCAN+rVV10 without spin, then relaxed each glass's atoms and volume at 0 K. Springs kept the hot anions from pairing. So fast a quench leaves more disorder than a real glass has, and the composition may really crystallise or unmix.", "cell": "Number 2 of 6. One cell's values scatter about the glass's.", "atoms_in_the_cell": {"Hf": 3, "O": 66, "Ti": 11, "Y": 4, "Zr": 16}, "structure": {"method": "A learned potential's quench, last relaxed in r²SCAN+rVV10 by our DFT code.", "cubic_cell_side_angstrom": 10.816, "positions_angstrom": {"Hf": [[5.12, 10.19, 9.26], [3.16, 8.33, 3.53], [6.16, 7.41, 10.81]], "O": [[10.53, 5.83, 3.13], [3.46, 0.5, 9.45], [4.44, 6.58, 9.87], [9.83, 5.49, 0.38], [5.28, 0.98, 5.12], [6.92, 2.46, 6.32], [4.9, 2.86, 8.03], [9.27, 1.79, 5.58], [6.64, 8.73, 9.22], [5.32, 6.2, 1.47], [10.37, 7.96, 1.07], [5.07, 9.19, 0.32], [8.82, 8.45, 3.46], [9.64, 4.8, 6.02], [3.96, 1.2, 1.78], [4.59, 3.69, 1.95], [1.07, 2.89, 10.39], [7.04, 5.8, 9.95], [3.37, 6.4, 3.29], [0.71, 6.66, 8.13], [8.0, 7.55, 6.23], [7.67, 8.04, 1.12], [6.78, 3.07, 0.5], [1.1, 1.31, 8.24], [5.81, 0.87, 0.01], [7.3, 10.12, 4.8], [5.26, 7.6, 5.56], [10.31, 10.15, 4.97], [8.76, 10.04, 6.95], [2.15, 4.27, 1.88], [6.68, 0.73, 8.54], [10.41, 10.58, 2.14], [2.97, 9.41, 1.78], [5.07, 9.12, 3.19], [7.36, 3.36, 9.0], [3.31, 10.04, 4.86], [9.23, 2.8, 0.06], [10.4, 3.28, 3.56], [6.3, 0.43, 2.43], [7.5, 6.13, 3.9], [5.18, 10.31, 7.19], [1.12, 0.13, 10.78], [10.41, 7.65, 5.74], [1.65, 4.75, 5.17], [7.06, 5.21, 6.94], [3.97, 3.99, 10.16], [3.65, 5.71, 7.37], [1.14, 1.2, 5.32], [8.49, 0.21, 10.53], [9.26, 7.75, 8.98], [5.29, 5.08, 4.77], [9.39, 1.87, 8.22], [6.61, 2.91, 3.22], [10.41, 10.32, 8.86], [3.25, 2.6, 4.2], [2.45, 7.59, 5.45], [9.31, 4.91, 8.65], [3.49, 8.85, 8.6], [1.2, 9.75, 6.93], [8.66, 1.15, 3.09], [1.2, 8.79, 3.46], [1.91, 6.0, 10.46], [7.84, 5.09, 1.62], [3.4, 1.46, 6.87], [1.25, 1.81, 2.38], [1.4, 8.48, 10.11]], "Ti": [[6.63, 6.31, 5.54], [10.78, 4.73, 4.53], [8.8, 8.95, 5.21], [2.87, 2.63, 2.47], [5.45, 1.49, 7.04], [2.98, 1.08, 5.23], [4.72, 10.24, 1.76], [5.72, 2.1, 1.64], [0.96, 8.76, 5.38], [7.34, 1.71, 10.05], [8.24, 4.48, 10.5]], "Y": [[5.49, 4.84, 8.61], [2.83, 2.52, 8.95], [8.29, 10.1, 1.93], [0.11, 3.82, 1.39]], "Zr": [[8.95, 6.76, 2.22], [1.81, 10.14, 8.92], [9.57, 6.48, 7.33], [8.53, 3.41, 7.22], [7.29, 1.46, 4.5], [0.03, 6.91, 10.13], [5.37, 9.63, 5.33], [2.78, 6.98, 8.74], [3.57, 5.27, 0.74], [0.97, 9.44, 1.31], [6.15, 4.89, 2.84], [8.47, 9.64, 8.85], [10.57, 1.45, 9.94], [10.58, 1.17, 3.7], [3.36, 5.74, 5.26], [10.46, 0.53, 6.85]]}}, "density": {"method": "The volume that VASP's r²SCAN+rVV10 gave after the learned potential's quench.", "known_error": "It was 4% from the measured density (root mean square) in 45 oxide glasses and dense films.", "g_per_cm3": 5.16}, "thermal_conductivity": {"method": "Calculated by the harmonic theory of Allen and Feldman, in r²SCAN+rVV10 without spin, by our plane-wave PAW DFT code. That relaxed the cell's atoms again at its volume, to 0.003 eV/Å, and found its force constants by perturbation theory, at 500 eV and Γ. They were interpolated to 4×4×4 wavevectors, with the long-ranged forces of the Born charges. A mode's diffusivity sums its couplings to the others by the heat flux, and we gave that sum's delta function a Gaussian's standard deviation of 1.2 meV, which is four spacings of the lower half of the modes. The modes have Bose–Einstein statistics, and the structure is frozen at every temperature. Anharmonicity, the long free paths of sound waves, any electrons' heat and a film's interfaces are left out.", "known_error": "It usually reads low, and it failed its check on films. For about 55 bulk oxide glasses at room temperature, it gave a median 0.8 of the measured value, and 0.65 to 1.1 for eight in ten. About a quarter of those were measured as diffusivities, which we multiplied by our own heat capacities. For 19 oxide and nitride films the median was 0.8 too, but that range was 0.5 to 1.6, and it predicted the changes between one laboratory's films no better than assuming none. In–Zn and In–Ga–Zn oxides read 0.45 to 0.75, and no oxide of Hf or Zr could be checked. Other temperatures are nearly unchecked, and the cold values can be much lower still, as Si₃N₄'s was at 100 K.", "at_300_k_w_per_m_k": 0.981, "along_x_y_and_z_at_300_k_w_per_m_k": [1.03, 0.936, 0.98], "by_temperature_w_per_m_k": {"100 K": 0.455, "150 K": 0.655, "200 K": 0.802, "250 K": 0.907, "300 K": 0.981, "400 K": 1.07, "500 K": 1.13, "600 K": 1.16}}, "dielectric_response": {"method": "Perturbation theory in r²SCAN+rVV10 by our DFT code, on a shifted 2×2×2 mesh, with the ions' part from the harmonic modes at Γ. One soft mode can dominate that part in a cell.", "known_error": "These weren't themselves checked against measurements. In 356 oxide cells both constants were a median 2% above those of a method in VASP, whose static constant erred by about 25% against measured oxides. That one was 1.6 to 1.8 times too high for five of nine films with much La or Zr, and only 0.4 to 0.6 of the four highest measured constants, those of Nb₂O₅, SrTa₂O₆, LaLuO₃ and a bismuth borate.", "electronic_dielectric_constant": 4.66, "static_dielectric_constant": 22.5, "mean_born_charges_e": {"Hf": 5.21, "O": -2.55, "Ti": 4.78, "Y": 4.08, "Zr": 5.23}}, "notes_on_the_results": {"remarks": ["1 of the 6 melts showed Bragg peaks at first, and ended amorphous only when cooled again, faster."]}, "run_times": ["r²SCAN+rVV10 relaxation, perturbation theory with a field and Allen–Feldman sums in our DFT code (100 atoms): 535 s on 16 vCPUs (AMD EPYC)."]}